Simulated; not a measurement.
{"formula": "C16H14N2O6S2", "space_group": "P2_1/c", "property": "relaxed structure and formation energy", "method": {"name": "r²SCAN+rVV10", "program": "dft", "known_error": "On molecular and organic crystals with hydrogen in our tests, none with a Hubbard U, it put 14 formation energies 0.1 eV per atom below their measured enthalpies, and made volumes 5% too small, on average. Its competing phases and elements may have used any of our builds. Put on one zero, their energies agreed within 0.13 meV per atom in nine of ten, but about one magnetic run in fifty ended in another state."}, "notes": ["The hull is built from a list of measured and predicted phases of these elements, in the same method. Most of those were relaxed by a learned potential and then loosely by DFT, which in a few left the potential's cell as it was.", "The formation energy leaves out zero-point energy, which matters with so much hydrogen, and in our tests those of compounds rich in N–H bonds lay 0.06 to 0.19 eV per atom below their measured enthalpies.", "The cohesive energy is relative to free atoms, and not to free molecules.", "An organic compound can lie far above the hull and still keep, since its bonds change only over high barriers.", "The groups are judged by their atoms' distances, and leave out bonds to metals.", "A label such as C1 counts that element's sites, in the structure's order.", "The formation energy is relative to graphite, H₂ molecules, O₂ molecules, N₂ molecules and orthorhombic S₈.", "Our list of phases has no other structure of this formula, so none was compared.", "In a crystal of molecules, the gap in r²SCAN+rVV10 was typically 35 to 45% narrower than by G₀W₀ in our tests."], "structure": {"cell": {"a": 8.403, "b": 5.023, "c": 19.364, "beta": 100.72}, "sites": [["C", "4e", 0.0766, 0.0089, 0.4956], ["C", "4e", 0.1325, 0.5366, 0.2189], ["C", "4e", 0.1453, 0.6995, 0.9558], ["C", "4e", 0.1772, 0.7547, 0.6793], ["C", "4e", 0.2039, 0.5103, 0.2892], ["C", "4e", 0.2938, 0.5713, 0.7095], ["C", "4e", 0.321, 0.6945, 0.3186], ["C", "4e", 0.3673, 0.5954, 0.7796], ["H", "4e", 0.0428, 0.1079, 0.6951], ["H", "4e", 0.1522, 0.1749, 0.5173], ["H", "4e", 0.1201, 0.7311, 0.6247], ["H", "4e", 0.1706, 0.1495, 0.8211], ["H", "4e", 0.3261, 0.0916, 0.1783], ["H", "4e", 0.3557, 0.4736, 0.9682], ["H", "4e", 0.4592, 0.0443, 0.3039], ["O", "4e", 0.0705, 0.6084, 0.4282], ["O", "4e", 0.4024, 0.1123, 0.927], ["O", "4e", 0.431, 0.2074, 0.5817], ["N", "4e", 0.3056, 0.6531, 0.9522], ["S", "4e", 0.4145, 0.6607, 0.4071]], "relaxed_in": "r²SCAN+rVV10", "before_relaxation": {"source": "a measured one from the Crystallography Open Database", "space_group": "P2_1/c", "cell": {"a": 8.582, "b": 5.146, "c": 19.691, "beta": 101.17}, "sites": [["C", "4e", 0.0735, 0.0096, 0.4956], ["C", "4e", 0.1381, 0.5704, 0.2188], ["C", "4e", 0.1415, 0.687, 0.9545], ["C", "4e", 0.1857, 0.7283, 0.6817], ["C", "4e", 0.2033, 0.5409, 0.2885], ["C", "4e", 0.2979, 0.5525, 0.7131], ["C", "4e", 0.3168, 0.7173, 0.3195], ["C", "4e", 0.3651, 0.5783, 0.7827], ["H", "4e", 0.0618, 0.0465, 0.6971], ["H", "4e", 0.136, 0.1481, 0.5153], ["H", "4e", 0.1417, 0.7106, 0.6349], ["H", "4e", 0.1715, 0.0947, 0.8139], ["H", "4e", 0.3287, 0.0837, 0.1876], ["H", "4e", 0.342, 0.502, 0.9667], ["H", "4e", 0.441, 0.0393, 0.3043], ["O", "4e", 0.0682, 0.6304, 0.4262], ["O", "4e", 0.3897, 0.0871, 0.9253], ["O", "4e", 0.4431, 0.1993, 0.5796], ["N", "4e", 0.2983, 0.6412, 0.9508], ["S", "4e", 0.4047, 0.678, 0.4073]]}}, "values": {"formation_energy_eV_per_atom": -0.261, "energy_above_hull_meV_per_atom": 266, "cohesive_energy_eV_per_atom": 4.98, "band_gap_eV": 2.97, "gap_is_direct": false, "least_direct_gap_eV": 3.22, "density_g_per_cm3": 1.63, "volume_Å3_per_atom": 10.04, "magnetic_order": "none", "covalent_groups_of_non_metals_per_formula_unit": {"C16H14N2O6S2": 1}, "dimensions_of_bonding": 0, "is_polar": false, "nearest_neighbours_Å": {"H–N": 1.02, "C–H": 1.08, "C–O": 1.22, "C–C": 1.33, "O–S": 1.43}, "neighbours": {"C1, C2, C4, C5, C6 and C8": "1 H at 1.08 Å and 2 C at 1.33 to 1.48 Å (C–C–C 118 to 120°)", "C3": "1 O at 1.22 Å, 1 N at 1.38 Å and 1 C at 1.48 Å", "C7": "2 C at 1.39 Å (122° apart) and 1 S at 1.76 Å", "H1, H2, H3, H4, H5 and H7": "1 C at 1.08 Å", "H6": "1 N at 1.02 Å, facing 1 O at 2.05 Å (N–H···O 140°)", "O1": "1 C at 1.22 Å", "O2 and O3": "1 S at 1.43 to 1.44 Å", "N": "1 H at 1.02 Å, 1 C at 1.38 Å and 1 S at 1.67 Å (C–N–S 125°)", "S": "2 O at 1.43 and 1.44 Å (120° apart), 1 N at 1.67 Å and 1 C at 1.76 Å"}, "lowest_mixture_of_other_formulas": [{"formula": "C", "share_of_atoms": 0.4}, {"formula": "(NH4)2SO4", "space_group": "Pna2_1", "share_of_atoms": 0.281, "formation_energy_eV_per_atom": -0.92, "structure_is_from": "the Materials Project"}, {"formula": "H2O", "space_group": "R-3", "share_of_atoms": 0.225, "formation_energy_eV_per_atom": -1.067, "structure_is_from": "the Materials Project"}, {"formula": "(NH4)2S5", "space_group": "P2_1/c", "share_of_atoms": 0.094, "formation_energy_eV_per_atom": -0.3, "structure_is_from": "the Materials Project"}], "energy_above_that_mixture_meV_per_atom": 266}, "measured": ["Measured at 299 K: a = 8.582 Å, b = 5.146 Å, c = 19.691 Å and β = 101.17° (Gowda et al., Acta Crystallographica E, 2010; COD 2224570). The relaxed volume is 5.9% smaller. In the measured cell, the relaxed fractional coordinates put every atom but H within 0.19 Å of its measured place, and every H within 0.36 Å. A measured place of H is often rough, above all where it was found with X-rays, which hardly see H and put it too near the atom that it is bonded to."], "notes_on_the_results": {"notes": ["DFT reaches this structure both by itself and after a learned potential has taken the relaxation's first steps. No distortion of lower symmetry was looked for, except any that an order of spins or orbitals brings, so the crystal may be unstable against one.", "Its volume ends 6% smaller than in the measured structure from which it began. The calculation leaves out thermal and zero-point expansion.", "The strongest bonds, judged by their lengths, form separate C₁₆H₁₄O₆N₂S₂ groups, and the shortest contact between those is H–O at 2.05 Å. Between atoms other than H it is O–N at 2.90 Å.", "No moments survive from a start with parallel spins.", "The band gap is indirect, from the zone-boundary point k = (0.5, 0.5, 0) to the zone-boundary point k = (0.5, 0, 0). The least direct gap lies at a point near k = (0.49, 0.48, 0.06). Here k is in the reciprocal axes of the conventional cell."]}, "run_times": {"relaxation_and_ground_state": ["The learned potential PET-MAD, first guess at the structure, which DFT may not use (80 atoms): 30 s on 4 vCPUs (Intel Xeon).", "r²SCAN+rVV10 single point, 2 runs (80 atoms, 15 k-points, spin-polarised): 10 to 25 s each on 16 vCPUs.", "r²SCAN+rVV10 relaxation, 4 runs (80 atoms): from 17 s (60 k-points, 2 steps) to 42 s (8 k-points, 11 steps) on 16 vCPUs, summing to 1.7 min.", "r²SCAN+rVV10 single point with band energies, 5 runs (80 atoms, 15 k-points): from 16 s (bands at 28 k-points) to 40 s (bands at 61 k-points) on 16 vCPUs (Intel Xeon), summing to 2.4 min.", "Together these used 77 vCPU-minutes."]}}